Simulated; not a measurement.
{"fragment": "OH", "formula": "HO", "covered_by": "CH*, 8 in the cell, or 7.8 a nm²", "face": "Ir(111)", "about": "Part of a network of reactions for the thermal atomic layer deposition of Ir on itself. The slab was cut from the crystal at rev-vdW-DF2's lattice (a = 3.859 Å), and is 11.1 Å thick, with its lowest 67% of atoms held. In rev-vdW-DF2's tests of this slab with Cl, CO and an adatom, a finer k-mesh than the energies' moved an energy of adsorption by up to 0.02 eV (1.0%), a wider cell (where the site was the same) by 0.05 eV (2.3%), and more held layers by 0.06 eV (2.9%), where the percentages are of those energies' mean size.", "method": "Plane-wave PAW DFT in our DFT code. rev-vdW-DF2 made the structures and vibrations, from starts that learned potentials proposed, and r²SCAN+rVV10, optB88-vdW and RPBE are single points on those structures. optB88-vdW is close kin to rev-vdW-DF2, so their agreement shows little. RPBE has no dispersion, so it binds large fragments too weakly, to the slab and to each other. A star marks what is adsorbed. Energies are electronic, with no zero-point energy unless they say so. PET-MAD ran with D3 dispersion. The slab is Ir96, with its lowest 64 atoms held, in a cell of 1.03 nm² by 27.5 Å, with a dipole correction. Its k-mesh is 2×2 shifted for structures and 3×3 shifted for energies, which are extrapolated from a Gaussian smearing of 0.2 eV. Each energy had a search for lower electronic states. rev-vdW-DF2's also tested for a magnet, and the other methods have spin only where it found one. In a bond or a structure the slab's atoms are marked (s) and the layer's (l), and z is from the slab's highest atom under the layer alone. Atoms count as bonded within 1.22 times the sum of their covalent radii plus 0.1 Å, and hollows of different stacking aren't told apart. Wavenumbers are with the slab held still, so by the reduced mass the stretch of a bond to one of its atoms is too low, by up to about half where that atom is much the lighter. The layer is held still too, so the stretch of a heavy atom's bond to one of its light atoms can be several times too low. The layer's copies are spectators, and whatever the equation names is added to them. Every structure has that same count, which stay whole on the slab but are arranged anew, and its energy is taken against the layer alone, as its own search arranged it, which needn't be the lowest way. What is added can squeeze the spectators into the rest of a small cell, which can cost more than on a wide face at this coverage. Only a metal atom that is added, bare or in a complex, may bond to spectators, and not if one of its ligands is their like. Any other bond to one counts as another species, and so as another step. Whether such a layer would form, or last at a process's temperature, isn't tested here.", "the_layer_alone_in_rev-vdW-DF2": {"copies_by_their_bonds": {"C to 3 Ir": 8}}, "known_errors": ["Against 9 binding energies of H, O and small molecules on Ru, Rh and Ir, derived from measurements, the mean absolute error was 0.33 eV (29% of the mean size) in rev-vdW-DF2, 0.49 (43%) in r²SCAN+rVV10, 0.33 (29%) in optB88-vdW and 0.29 (25%) in RPBE. In rev-vdW-DF2, all of them were too strong. RPBE's error is mostly that of NH₃ and two alkanes, which it binds too weakly or not at all. In rev-vdW-DF2, 7 differences between them of over 0.2 eV (0.61 on average) were 25% off, and 100% had the right sign. So rev-vdW-DF2 missed our pass mark (0.2 eV and 25%, with differences under 50% off and 85% right in sign). Trends between faces are barely tested. No measured case had a halogen, a precursor or a large ligand, or was on Mo or a compound.", "That check is of clean faces. Among spectators only two values were checked, water's binding among O on Ru and CO's barrier to burning among O on Rh (with 0.44 of a layer, against the measured 0.5), and the mean absolute error was 0.18 eV (20% of the mean size) in rev-vdW-DF2, 0.33 (37%) in r²SCAN+rVV10, 0.18 (21%) in optB88-vdW and 0.27 (30%) in RPBE. These are too few for a pass.", "A lower arrangement may exist. A fragment that is no step's reactant has seldom had such a start.", "Of 161 random states and tops on covered faces, a search twice as long from another seed found one lower by over 0.1 eV for 29 (18%), by 1.12 eV at most, and only a higher one for 25. It found one for 1 of the 2 that had none.", "In 14 random cases with no spin in the narrower cells, VASP's r²SCAN+rVV10 gave the saddles' heights over their two ends within 0.008 eV of this program's on average (1.0% of their mean size), and 0.04 eV at worst."], "search": "The learned potential PET-MAD relaxed 56 starts, and then 32 changes to the lowest. Some were set aside, as a spectator broke up (2 starts). Another learned potential relaxed the lowest again. DFT relaxed 5 of the proposed structures.", "reaction": "H2O(g) → OH* + 0.5 H2(g)", "its_energy_eV": {"covered": {"rev-vdW-DF2": 0.23, "r²SCAN+rVV10": 0.14, "optB88-vdW": 0.19, "RPBE": 0.66, "range": "0.52 eV, 170% of their mean size (0.09 eV without RPBE)", "signs": "agree"}, "clean": {"rev-vdW-DF2": 0.2, "r²SCAN+rVV10": 0.1, "optB88-vdW": 0.18, "RPBE": 0.67}}, "rise_from_the_clean_face_eV": {"rev-vdW-DF2": 0.03, "r²SCAN+rVV10": 0.04, "optB88-vdW": 0.01, "RPBE": -0.01, "range": "0.05 eV, of values near zero (0.03 eV without RPBE)", "signs": "too near zero to tell"}, "in_rev-vdW-DF2": {"bonded": "O to 1 Ir", "bonded_on_the_clean_face": "O to 2 Ir", "bonds_to_the_slab_Å": {"O1–Ir(s)": [2.0]}, "own_bonds_Å": {"O1–H2": 0.98}, "bader_charge_e": -0.44, "bader_charges_e": {"O1": -0.96, "H2": 0.52}, "work_function_eV": {"the_layer_alone": 4.19, "with_it": 4.31}, "wavenumbers_cm-1": "105 181 203 479 904 3623", "to_the_nearest_spectators_Å": ["H2–C(l) 2.61", "O1–C(l) 3.12", "O1–C(l) 3.13"], "structure_Å": "O1 0.00 0.00 1.85; H2 -0.65 -0.64 2.19; Ir(s) -0.15 -0.06 -0.15; C(l) -2.84 -1.62 1.15; C(l) 2.64 1.54 1.19; C(l) 2.58 -1.63 1.16"}, "run_times": ["a search for a fragment's layers with the learned potential PET-MAD (136 atoms): 1,180 s on 16 vCPUs (AMD EPYC).", "anneals by molecular dynamics, and relaxations with a learned potential, and not DFT (112 atoms): 98 s on one shared H100.", "relaxations with a learned potential, and not DFT, 2 runs (112 to 114 atoms): 1 to 2 s each on one shared H100.", "rev-vdW-DF2 relaxation of a slab in our DFT code, 10 runs (112 to 114 atoms): 75 to 522 s each on 16 vCPUs (AMD EPYC, Intel Xeon).", "rev-vdW-DF2 single point on a slab in our DFT code, with a search for lower electronic states, 3 runs (112 to 114 atoms): 88 to 989 s each on 16 vCPUs (AMD EPYC, Intel Xeon).", "a search for a fragment's poses with the learned potential PET-MAD (98 atoms): 75 s on 16 vCPUs (AMD EPYC).", "a search for a fragment's poses among spectators with the learned potential PET-MAD (114 atoms): 256 s on 16 vCPUs (AMD EPYC).", "r²SCAN+rVV10 single point on a slab in our DFT code, with a search for lower electronic states, 2 runs (112 to 114 atoms): 234 to 316 s each on 16 vCPUs (AMD EPYC).", "optB88-vdW single point on a slab in our DFT code, with a search for lower electronic states, 2 runs (112 to 114 atoms): 85 to 168 s each on 16 vCPUs (AMD EPYC).", "RPBE single point on a slab in our DFT code, with a search for lower electronic states, 2 runs (112 to 114 atoms): 56 to 198 s each on 16 vCPUs (AMD EPYC, Intel Xeon).", "rev-vdW-DF2 force constants of an adsorbate by finite differences in our DFT code (114 atoms): 363 s on 16 vCPUs (AMD EPYC)."]}